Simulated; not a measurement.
{"property": "hyperfine couplings of a paramagnetic defect, as ESR and ENDOR would see them", "host": "monoclinic HfO₂", "formula": "HfO2", "defect": "N on a site of O next to Sc on a site of Hf", "symbol": "N_O–Sc_Hf", "charge": -1, "spin_S": "1/2", "lies_on": "site 1 of O's 2 kinds (4 Hf at a mean 2.20 Å in the crystal)", "method": "Every coupling is calculated by DFT, and not measured, in the plane-wave PAW program VASP 6.6.1 (a patched build), with the tensors as in Szász, Hornos, Marsman and Gali (Phys. Rev. B 88, 075202). Each is under its method's name: the screened hybrid HSE06; DD-PBE0, an unscreened hybrid with a share of 1/ε∞ = 0.22 of exact exchange (with ε∞ from r²SCAN in our DFT code); the meta-GGA r²SCAN; or the GGA PBEsol. With less exact exchange a trapped carrier tends to spread further. The cell has 144 sites, on r²SCAN's lattice from our DFT code, with the Γ point alone, a cutoff of 400 eV and the PAW files Hf_sv, N, O and Sc_sv. The starting structure and the spin came from an earlier search over sites, shapes and spins, in r²SCAN and HSE06 in our DFT code. HSE06 relaxed it at that spin, aiming at forces under 0.05 eV/Å. Each method was then made self-consistent at that one structure and spin, from HSE06's orbitals. The contact term includes VASP's perturbative term for the core's polarisation at N, O and Sc, which VASP finds with a GGA's potential in every method. It leaves out the frozen core's polarisation at Hf. No quadrupole coupling is given for Hf, as the field gradient there depends too much on the PAW file or on spin–orbit coupling. The calculation is scalar-relativistic, with no spin–orbit coupling, and so has no g shift and no orbital term. It has no vibrations either. Nuclear spins, moments and abundances are from EasySpin's table, after Stone (IAEA INDC(NDS)-0658 and 0650).", "lab_check": "For nuclei other than transition-metal guests' own, the method passed its check against 73 measured couplings of 45 centres: HSE06's median error in a coupling's size was 7%, with 65 within 30%. DD-PBE0's was 7%, r²SCAN's 10% and PBEsol's 19%. HSE06's median error in 16 measured quadrupole couplings' sizes was 8%, and 58 of 71 centres had the point group of their source's model. Signs weren't checked, and many of the measured values were read from abstracts or from others' tables. Another 8 measured centres have no finished calculation.", "known_error": "In tests in HSE06 on a few centres, the largest coupling of the atom with the most spin changed by up to 7% in a cell twice as large (5 centres, in SiC, AlN, Si₃N₄ and HfO₂), by up to 3% with a higher cutoff and finer grids (9 centres), and by under 1% when relaxed further (10). In the first two of those tests, weaker couplings changed by up to 11% and 6%. All of those were at the Γ point. For five more centres in smaller cells of InGaZnO₄, In₂O₃ and ZnO, three of them at a mean-value point, the higher cutoff and finer grids changed none by over 4%. In narrower gaps the spin reaches further, and the errors are larger: for Se⁺ in Si, in PBEsol, 512 sites on a mesh changed the nearest Si's coupling by about 20%, and a weaker one by over a factor of two. Each PAW file was tested on a few small radicals or free ions, against all-electron X2C in PySCF in the same functional, with the coupling's operator by our own code. Each isotope below has VASP's error in a for the worst test with s-like spin, and for the worst with pure p or d spin, whose a comes from polarisation alone, where there was such a test. Those errors are percentages of the all-electron HSE06 value, and a positive one lies on the side away from zero. With p or d spin, much of r²SCAN's and PBEsol's difference from HSE06 in a is this error in the core's treatment, so b and the atoms' spins compare the functionals more fairly. The field gradients weren't tested in that way. Quadrupole couplings of B, Zn, Ga, Ge and In may be somewhat off. Searching 61 defects again, with three times the random moves, found a lower state at 7 of their 183 stable charges (4%).", "definitions": "Couplings are for H = S·A·I, with the state's whole spin S, and include the sign of the isotope's magnetic moment. The isotropic part a is the contact term. The axial part b is half of the dipolar principal value of largest size, so an axial tensor has a + 2b along its axis and a − b across it. At g = 2, 28.0 MHz splits a line by 1 mT. Vzz is the electric field gradient's principal value of largest size, and η is |Vxx − Vyy|/|Vzz|. In the methods other than HSE06, b and Vzz are from the principal values whose axes lie nearest to HSE06's. An atom's spin is the net spin, in electrons, of all the space that is nearer to it than to any other atom, so a vacancy's is shared among its neighbours. The parts by angular momentum are those within its PAW sphere, which misses much of a diffuse orbital and can take in some of a neighbour's. Places are in Å from the defect's middle. They and the axes are in the Cartesian frame of the primitive cell below. A small v is a vacancy.", "notes": ["In the search this charge was never the lowest, at any Fermi level in the gap, so it would be seen only out of equilibrium, as after light or irradiation."], "structure_in_HSE06": {"in_words": "One N lies on a 4-fold site of O, with 3 Hf at 2.13 to 2.19 Å, 1 Sc at 2.53 Å and 5 O at 2.61 to 2.75 Å. One Sc lies on a 7-fold site of Hf, with 6 O at 2.02 to 2.24 Å and 1 N at 2.53 Å. Those two atoms are 2.53 Å apart.", "atoms_as_element_x_y_z_spin": ["N 0.66 -0.59 0.91 0.80", "Sc -0.66 0.59 -0.91 0.03", "O -2.36 1.65 -1.15 0.00", "O -1.74 -0.98 -0.09 0.04", "O -1.37 -0.12 -2.77 0.00", "Hf 1.19 1.00 2.23 0.00", "Hf -1.03 -1.61 1.79 -0.01", "Hf 1.60 -2.05 -0.42 -0.01", "O 0.07 2.00 0.60 0.03", "O 0.98 -0.59 -1.82 0.03", "O 0.52 2.12 -2.05 0.00", "O 0.10 -0.59 3.46 0.02", "O 0.05 -3.23 0.58 0.00", "O 2.36 -2.71 1.49 0.03", "O 2.92 -0.11 2.50 0.01", "O 3.38 -1.02 -0.15 0.00"]}, "spin_on_all_atoms_by_element": {"HSE06": {"Hf": -0.01, "N": 0.8, "O": 0.18, "Sc": 0.03}, "DD-PBE0": {"Hf": -0.01, "N": 0.8, "O": 0.19, "Sc": 0.03}, "r²SCAN": {"Hf": -0.01, "N": 0.78, "O": 0.21, "Sc": 0.03}, "PBEsol": {"Hf": 0.0, "N": 0.7, "O": 0.27, "Sc": 0.03}}, "isotopes": {"¹⁴N": {"I": "1", "γ/2π_MHz/T": 3.078, "Q_barn": 0.02044, "natural_abundance_percent": 99.632, "tests_on_radicals": {"with s-like spin": {"all_electron_a_in_HSE06_MHz": 127, "VASP's_error_percent": {"HSE06": 2, "r²SCAN": 13, "PBEsol": 5}}, "with pure p spin": {"all_electron_a_in_HSE06_MHz": 26.2, "VASP's_error_percent": {"HSE06": 6, "r²SCAN": 67, "PBEsol": 22}}, "VASP's_error_in_b_in_HSE06_percent": 3}}, "⁴⁵Sc": {"I": "7/2", "γ/2π_MHz/T": 10.359, "Q_barn": -0.22, "natural_abundance_percent": 100.0, "tests_on_radicals": {"with pure d spin": {"all_electron_a_in_HSE06_MHz": -230, "VASP's_error_percent": {"HSE06": 3, "r²SCAN": -24, "PBEsol": 4}}, "with s-like spin": {"all_electron_a_in_HSE06_MHz": 1569, "VASP's_error_percent": {"HSE06": -4, "r²SCAN": 1, "PBEsol": -4}}, "VASP's_error_in_b_in_HSE06_percent": 13}}, "¹⁷O": {"I": "5/2", "γ/2π_MHz/T": -5.774, "Q_barn": -0.0256, "natural_abundance_percent": 0.038, "tests_on_radicals": {"with s-like spin": {"all_electron_a_in_HSE06_MHz": -275, "VASP's_error_percent": {"HSE06": 3, "r²SCAN": 15, "PBEsol": 6}}, "with pure p spin": {"all_electron_a_in_HSE06_MHz": -58.8, "VASP's_error_percent": {"HSE06": 5, "r²SCAN": 69, "PBEsol": 19}}, "VASP's_error_in_b_in_HSE06_percent": 2}}, "¹⁷⁷Hf": {"I": "7/2", "γ/2π_MHz/T": 1.728, "Q_barn": 3.37, "natural_abundance_percent": 18.6, "tests_on_radicals": {"with pure d spin": "none", "with s-like spin": {"all_electron_a_in_HSE06_MHz": 511, "VASP's_error_percent": {"HSE06": 10, "r²SCAN": 10, "PBEsol": 12}}, "VASP's_error_in_b_in_HSE06_percent": -7}}}, "about_the_shells": "No symmetry was imposed on the runs. The approximate point group has those of the crystal's operations that keep the nearby atoms within 0.07 Å (0.2 Å in a flexible network, if its bonds match), and the main spins and their couplings within 15%, in HSE06 or on a mesh if one was run. Spins and tensors are averaged over it, since the supercell and its k-point often have less symmetry than the defect. Where they split like nuclei by more than that, the group found is too low. A shell is the nuclei of one element that lie about as far from the defect's middle and whose principal values match within about 5% of the largest, by symmetry or by chance. Its values are their mean, and its place, neighbours and axis are those of one of them. Only the defect's own atoms, those with the most spin and the most strongly coupled are given, and none that lies nearly as close to the defect's image in the next cell. The values are for one frozen structure, whose spin can be gathered on fewer atoms than ESR finds. A real centre that hops or tunnels between like distortions shows their average, and one on another of the host's sites may differ.", "approximate_point_group": "C1", "shells": [{"nucleus": "¹⁴N", "count": 1, "role": "the defect's own and the one with the most spin in HSE06", "place_Å": "0.66 -0.59 0.91", "neighbours": "3 Hf at 2.13 to 2.19 Å and 1 Sc at 2.53 Å", "spin_on_each_atom": {"HSE06": 0.803, "DD-PBE0": 0.796, "r²SCAN": 0.779, "PBEsol": 0.702}, "spin_in_its_sphere_in_HSE06": {"s": 0.016, "p": 0.505}, "isotropic_a_MHz": {"HSE06": 16.1, "DD-PBE0": 15.4, "r²SCAN": 39.5, "PBEsol": 13.4}, "core's_part_of_a_in_HSE06_MHz": -36.1, "axial_b_MHz": {"HSE06": 35.7, "DD-PBE0": 35.6, "r²SCAN": 35.5, "PBEsol": 31.2}, "principal_values_in_HSE06_MHz": [87.5, -19.9, -19.4], "axis_of_b_in_HSE06": "0.50 -0.48 0.72", "quadrupole_coupling_eQVzz/h_MHz": {"HSE06": 6.24, "DD-PBE0": 6.22, "r²SCAN": 6.05, "PBEsol": 5.61}, "η_in_HSE06": 0.04}, {"nucleus": "⁴⁵Sc", "count": 1, "role": "the defect's own", "place_Å": "-0.66 0.59 -0.91", "from_the_nearest_atom_with_the_most_spin_Å": 2.53, "neighbours": "6 O at 2.02 to 2.24 Å and 1 N at 2.53 Å", "spin_on_each_atom": {"HSE06": 0.026, "DD-PBE0": 0.026, "r²SCAN": 0.025, "PBEsol": 0.027}, "spin_in_its_sphere_in_HSE06": {"p": 0.004, "d": 0.017}, "isotropic_a_MHz": {"HSE06": 2.22, "DD-PBE0": 1.77, "r²SCAN": 2.86, "PBEsol": -1.41}, "core's_part_of_a_in_HSE06_MHz": -2.35, "axial_b_MHz": {"HSE06": 6.44, "DD-PBE0": 6.39, "r²SCAN": 6.61, "PBEsol": 5.71}, "principal_values_in_HSE06_MHz": [15.1, -4.38, -4.06], "axis_of_b_in_HSE06": "0.58 -0.39 0.72", "quadrupole_coupling_eQVzz/h_MHz": {"HSE06": -12.2, "DD-PBE0": -12.1, "r²SCAN": -12.2, "PBEsol": -11.2}, "η_in_HSE06": 0.48}, {"nucleus": "¹⁷O", "count": 2, "place_Å": "-1.74 -0.98 -0.09", "from_the_nearest_atom_with_the_most_spin_Å": 2.63, "neighbours": "2 Hf at 2.04 to 2.10 Å and 1 Sc at 2.07 Å", "spin_on_each_atom": {"HSE06": 0.036, "DD-PBE0": 0.036, "r²SCAN": 0.039, "PBEsol": 0.049}, "spin_in_its_sphere_in_HSE06": {"s": 0.002, "p": 0.03}, "isotropic_a_MHz": {"HSE06": -14.2, "DD-PBE0": -13.8, "r²SCAN": -15.6, "PBEsol": -11.6}, "core's_part_of_a_in_HSE06_MHz": 4.92, "axial_b_MHz": {"HSE06": -6.28, "DD-PBE0": -6.41, "r²SCAN": -6.89, "PBEsol": -7.88}, "principal_values_in_HSE06_MHz": [-26.7, -7.95, -7.8], "axis_of_b_in_HSE06": "0.93 0.07 0.36", "quadrupole_coupling_eQVzz/h_MHz": {"HSE06": -0.94, "DD-PBE0": -0.93, "r²SCAN": -0.9, "PBEsol": -1.01}, "η_in_HSE06": 0.98}, {"nucleus": "¹⁷⁷Hf", "count": 1, "place_Å": "1.60 -2.05 -0.42", "from_the_nearest_atom_with_the_most_spin_Å": 2.19, "neighbours": "6 O at 2.08 to 2.24 Å and 1 N at 2.19 Å", "spin_on_each_atom": {"HSE06": -0.007, "DD-PBE0": -0.007, "r²SCAN": -0.008, "PBEsol": -0.006}, "spin_in_its_sphere_in_HSE06": {"s": -0.001, "p": -0.001, "d": -0.008}, "isotropic_a_MHz": {"HSE06": -18.7, "DD-PBE0": -18.3, "r²SCAN": -21.0, "PBEsol": -16.2}, "axial_b_MHz": {"HSE06": -0.86, "DD-PBE0": -0.84, "r²SCAN": -0.97, "PBEsol": -0.64}, "principal_values_in_HSE06_MHz": [-20.4, -18.1, -17.5], "axis_of_b_in_HSE06": "-0.56 0.78 0.29"}, {"nucleus": "¹⁷O", "count": 1, "place_Å": "2.36 -2.71 1.49", "from_the_nearest_atom_with_the_most_spin_Å": 2.78, "neighbours": "3 Hf at 2.04 to 2.16 Å", "spin_on_each_atom": {"HSE06": 0.033, "DD-PBE0": 0.033, "r²SCAN": 0.036, "PBEsol": 0.044}, "spin_in_its_sphere_in_HSE06": {"s": 0.001, "p": 0.027}, "isotropic_a_MHz": {"HSE06": -8.9, "DD-PBE0": -8.64, "r²SCAN": -10.5, "PBEsol": -6.67}, "core's_part_of_a_in_HSE06_MHz": 4.44, "axial_b_MHz": {"HSE06": -5.58, "DD-PBE0": -5.69, "r²SCAN": -6.23, "PBEsol": -7.0}, "principal_values_in_HSE06_MHz": [-20.1, -3.4, -3.25], "axis_of_b_in_HSE06": "-0.64 0.77 0.00", "quadrupole_coupling_eQVzz/h_MHz": {"HSE06": -0.68, "DD-PBE0": -0.64, "r²SCAN": -0.54, "PBEsol": -0.53}, "η_in_HSE06": 0.67}, {"nucleus": "¹⁷O", "count": 1, "place_Å": "0.10 -0.59 3.46", "from_the_nearest_atom_with_the_most_spin_Å": 2.61, "neighbours": "4 Hf at 2.12 to 2.29 Å", "spin_on_each_atom": {"HSE06": 0.024, "DD-PBE0": 0.024, "r²SCAN": 0.027, "PBEsol": 0.033}, "spin_in_its_sphere_in_HSE06": {"s": 0.001, "p": 0.02}, "isotropic_a_MHz": {"HSE06": -10.7, "DD-PBE0": -10.5, "r²SCAN": -12.2, "PBEsol": -9.65}, "core's_part_of_a_in_HSE06_MHz": 3.21, "axial_b_MHz": {"HSE06": -4.27, "DD-PBE0": -4.35, "r²SCAN": -4.86, "PBEsol": -5.47}, "principal_values_in_HSE06_MHz": [-19.2, -6.45, -6.36], "axis_of_b_in_HSE06": "-0.38 0.30 0.88", "quadrupole_coupling_eQVzz/h_MHz": {"HSE06": -0.7, "DD-PBE0": -0.7, "r²SCAN": -0.72, "PBEsol": -0.7}, "η_in_HSE06": 0.93}, {"nucleus": "¹⁷O", "count": 1, "place_Å": "0.98 -0.59 -1.82", "from_the_nearest_atom_with_the_most_spin_Å": 2.75, "neighbours": "3 Hf at 2.11 to 2.23 Å and 1 Sc at 2.22 Å", "spin_on_each_atom": {"HSE06": 0.026, "DD-PBE0": 0.026, "r²SCAN": 0.029, "PBEsol": 0.036}, "spin_in_its_sphere_in_HSE06": {"s": 0.001, "p": 0.022}, "isotropic_a_MHz": {"HSE06": -9.25, "DD-PBE0": -9.03, "r²SCAN": -10.5, "PBEsol": -7.45}, "core's_part_of_a_in_HSE06_MHz": 3.62, "axial_b_MHz": {"HSE06": -4.69, "DD-PBE0": -4.78, "r²SCAN": -5.29, "PBEsol": -6.0}, "principal_values_in_HSE06_MHz": [-18.6, -4.61, -4.5], "axis_of_b_in_HSE06": "-0.16 0.05 0.99", "quadrupole_coupling_eQVzz/h_MHz": {"HSE06": -0.78, "DD-PBE0": -0.77, "r²SCAN": -0.73, "PBEsol": -0.73}, "η_in_HSE06": 0.79}, {"nucleus": "¹⁷⁷Hf", "count": 1, "place_Å": "1.19 1.00 2.23", "from_the_nearest_atom_with_the_most_spin_Å": 2.13, "neighbours": "6 O at 2.03 to 2.29 Å and 1 N at 2.13 Å", "spin_on_each_atom": {"HSE06": -0.005, "DD-PBE0": -0.004, "r²SCAN": -0.006, "PBEsol": -0.003}, "spin_in_its_sphere_in_HSE06": {"d": -0.005}, "isotropic_a_MHz": {"HSE06": -16.3, "DD-PBE0": -15.9, "r²SCAN": -19.1, "PBEsol": -13.6}, "axial_b_MHz": {"HSE06": 0.95, "DD-PBE0": 0.94, "r²SCAN": 0.86, "PBEsol": 0.85}, "principal_values_in_HSE06_MHz": [-18.1, -16.4, -14.4]}], "agreement_between_methods": {"about": "Each is against HSE06. The overlap is 1 − Σ|s − s′|/Σ(|s| + |s′|) over all atoms, and is 1 where their spins are the same. The counts and the mean are over the shells above that have a principal value of 5 MHz or more in HSE06, and the mean is of the changes' sizes, in the principal value whose axis lies nearest to that of HSE06's largest. DD-PBE0 has nearly HSE06's share of exact exchange in this host, so their agreement is little test.", "DD-PBE0": {"overlap_of_the_atoms'_spins": 0.99, "shells_with_the_same_sign_of_a": "8 of 8", "same_strongest_shell": true, "mean_change_in_the_largest_principal_value_percent": 1}, "r²SCAN": {"overlap_of_the_atoms'_spins": 0.97, "shells_with_the_same_sign_of_a": "8 of 8", "same_strongest_shell": true, "mean_change_in_the_largest_principal_value_percent": 14}, "PBEsol": {"overlap_of_the_atoms'_spins": 0.9, "shells_with_the_same_sign_of_a": "7 of 8", "same_strongest_shell": true, "mean_change_in_the_largest_principal_value_percent": 12}}, "host_crystal": {"space_group": "P2_1/c", "primitive_cell_Å": ["5.1136 0.0000 -0.0068", "0.0000 5.1816 0.0000", "-0.8647 0.0000 5.2237"], "supercell_matrix": [[-1, 2, -1], [1, 2, 1], [2, -1, -1]], "nearest_image_Å": 12.4}, "run_times": ["a rough start in PBEsol or PBEsol+U, an HSE06 relaxation, and the couplings in HSE06 and then in the three other methods, in VASP (144 atoms): 6,518 s on 16 vCPUs (Intel Xeon)."]}